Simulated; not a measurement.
{"series": "Selective deposition: a layer of each inhibitor on amorphous HfO₂ with 6.7 F per nm²", "what_changes": "the inhibitor", "about": "These values are gathered from the members' own records, and the series may have further members that aren't given here. A pair of members is compared in the methods that have both. The methods disagree on it if two put it in opposite orders, each by more than any stated margin, and it's otherwise too close to tell if one is within that margin. Signs are counted likewise. A percentage is null where the mean size is within the margin. Agreement between methods doesn't show that they're right.", "quantities": [{"quantity": "the energy of adding the first molecule, in eV", "methods_and_checks": ["Plane-wave PAW DFT on slabs in the DFT code, with no zero-point terms. Learned potentials proposed the packings, r²SCAN+rVV10 relaxed them, and any other method is a single point on those. Each energy is that of its own equation, and the full layer is by our own criterion. A lower packing may exist. This method's transition states missed our check against measurements: r²SCAN+rVV10 put 18 of 19, mostly of small molecules on silicon and metals, lower against the gas than experiments do, and was off by 0.38 eV on average (76% of their mean size, or 3.7 decades in a rate at 250 °C), and rev-vdW-DF2 by 0.30 eV (59%). A second check judged r²SCAN+rVV10's mean errors by pass marks that we fixed beforehand. Its measurements are mostly of small molecules, and its desorptions mostly of weakly bound ones, near 200 K. The 55 free-energy barriers to desorption from metals were 22% off, mostly too high, which passes, but is no better than guessing one value for all (rev-vdW-DF2 was 30% off, mostly too low, and misses). Without Au and Ag r²SCAN+rVV10's error is 32%, which would miss. The 31 on bare oxides and graphite were 18% off, which passes (rev-vdW-DF2 was 29% off, and misses). The 20 prefactors of desorption were 1.5 decades off, mostly too high, which only just passes, but is no better than guessing one value for all. The 16 free-energy barriers to a first reaction on metals were 26% off, mostly too low, which misses (rev-vdW-DF2 was 26% off, mostly too low, and misses). The 14 free-energy barriers to a layer's decomposition on metals were 51% off, mostly too high, which misses, and is no better than guessing one value for all (rev-vdW-DF2 was 50% off, and misses). The worst was four times too high, in a perfect layer that left its fragments no free site, and 3 more layers gave no value. The 10 chances that a precursor reacts at a collision were 4.2 decades off, too high in 8, which misses, and is no better than guessing one value for all (rev-vdW-DF2 was 4.0 decades off, too high in 8, and misses). About half of those references are our estimates from the dose that saturates a face, whereas the calculation is for its best site. The 12 chances that H₂ or CH₄ reacts at a collision with a metal were 1.6 decades off, too high in 12, which passes (rev-vdW-DF2 was 1.0 decades off, too high in 10, and passes). The 43 full layers' densities were 27% off, which misses. On metals the outcome was right for 42 of 43 molecules that react on heating, and 18 of 27 that leave whole, which misses. Another 5 of its slowest cases hadn't ended. No rate was checked for a precursor of Mo, Ru or Hf, on a native oxide, or for any precursor on a layer. These are calculated steps on ideal slabs, and no forecast of whether or where a film grows, even where the methods agree. A rule that we built on such steps called 22 of 50 published cases of selective deposition rightly (44%), where always saying “no selectivity” gets 25."], "members": [{"member": "BuSH [butanethiol]", "note": "BuSH + F* → C₄H₉S* + HF, up to 4.2 per nm². Its own record lists a doubt.", "r²SCAN+rVV10": 0.01, "rev-vdW-DF2": 0.11, "optB88-vdW": -0.01, "HSE06-D3(BJ)": -0.28, "ωB97M-V": 0.0}, {"member": "SiMe₃(NMe₂) [(dimethylamino)trimethylsilane]", "note": "SiMe₃(NMe₂) + F* → C₂H₆N* + SiC₃H₉F, up to 2.5 per nm². Its own record lists a doubt.", "r²SCAN+rVV10": -0.38, "rev-vdW-DF2": -0.3, "optB88-vdW": -0.39, "HSE06-D3(BJ)": -0.45, "ωB97M-V": -0.39}, {"member": "aniline", "note": "aniline → aniline*, up to 3.3 per nm².", "r²SCAN+rVV10": -1.55, "rev-vdW-DF2": -1.36, "optB88-vdW": -1.51, "HSE06-D3(BJ)": -1.63, "ωB97M-V": -1.56}], "agreement": {"margin": 0.03, "all methods": {"on_each_member's_sign": {"agree": 2, "disagree": 1}, "on_each_pair's_order": {"agree": 3, "disagree": 0}}, "rev-vdW-DF2 against r²SCAN+rVV10": {"on_each_member's_sign": {"agree": 2, "disagree": 0, "too_close_to_tell": 1}, "on_each_pair's_order": {"agree": 3, "disagree": 0}, "mean_difference": 0.123, "mean_absolute_difference_as_percent_of_the_mean_size": 19.1, "mean_absolute_difference_in_changes_between_members_as_percent_of_their_mean_size": 7.1}, "optB88-vdW against r²SCAN+rVV10": {"on_each_member's_sign": {"agree": 2, "disagree": 0, "too_close_to_tell": 1}, "on_each_pair's_order": {"agree": 3, "disagree": 0}, "mean_difference": 0.00333, "mean_absolute_difference_as_percent_of_the_mean_size": 3.6, "mean_absolute_difference_in_changes_between_members_as_percent_of_their_mean_size": 3.8}, "HSE06-D3(BJ) against r²SCAN+rVV10": {"on_each_member's_sign": {"agree": 2, "disagree": 0, "too_close_to_tell": 1}, "on_each_pair's_order": {"agree": 3, "disagree": 0}, "mean_difference": -0.147, "mean_absolute_difference_as_percent_of_the_mean_size": 22.7, "mean_absolute_difference_in_changes_between_members_as_percent_of_their_mean_size": 14.1}, "ωB97M-V against r²SCAN+rVV10": {"on_each_member's_sign": {"agree": 2, "disagree": 0, "too_close_to_tell": 1}, "on_each_pair's_order": {"agree": 3, "disagree": 0}, "mean_difference": -0.01, "mean_absolute_difference_as_percent_of_the_mean_size": 1.5, "mean_absolute_difference_in_changes_between_members_as_percent_of_their_mean_size": 0.0}}}, {"quantity": "the mean energy of adding a molecule, up to the full layer, in eV", "methods_and_checks": ["Plane-wave PAW DFT on slabs in the DFT code, with no zero-point terms. Learned potentials proposed the packings, r²SCAN+rVV10 relaxed them, and any other method is a single point on those. Each energy is that of its own equation, and the full layer is by our own criterion. A lower packing may exist. This method's transition states missed our check against measurements: r²SCAN+rVV10 put 18 of 19, mostly of small molecules on silicon and metals, lower against the gas than experiments do, and was off by 0.38 eV on average (76% of their mean size, or 3.7 decades in a rate at 250 °C), and rev-vdW-DF2 by 0.30 eV (59%). A second check judged r²SCAN+rVV10's mean errors by pass marks that we fixed beforehand. Its measurements are mostly of small molecules, and its desorptions mostly of weakly bound ones, near 200 K. The 55 free-energy barriers to desorption from metals were 22% off, mostly too high, which passes, but is no better than guessing one value for all (rev-vdW-DF2 was 30% off, mostly too low, and misses). Without Au and Ag r²SCAN+rVV10's error is 32%, which would miss. The 31 on bare oxides and graphite were 18% off, which passes (rev-vdW-DF2 was 29% off, and misses). The 20 prefactors of desorption were 1.5 decades off, mostly too high, which only just passes, but is no better than guessing one value for all. The 16 free-energy barriers to a first reaction on metals were 26% off, mostly too low, which misses (rev-vdW-DF2 was 26% off, mostly too low, and misses). The 14 free-energy barriers to a layer's decomposition on metals were 51% off, mostly too high, which misses, and is no better than guessing one value for all (rev-vdW-DF2 was 50% off, and misses). The worst was four times too high, in a perfect layer that left its fragments no free site, and 3 more layers gave no value. The 10 chances that a precursor reacts at a collision were 4.2 decades off, too high in 8, which misses, and is no better than guessing one value for all (rev-vdW-DF2 was 4.0 decades off, too high in 8, and misses). About half of those references are our estimates from the dose that saturates a face, whereas the calculation is for its best site. The 12 chances that H₂ or CH₄ reacts at a collision with a metal were 1.6 decades off, too high in 12, which passes (rev-vdW-DF2 was 1.0 decades off, too high in 10, and passes). The 43 full layers' densities were 27% off, which misses. On metals the outcome was right for 42 of 43 molecules that react on heating, and 18 of 27 that leave whole, which misses. Another 5 of its slowest cases hadn't ended. No rate was checked for a precursor of Mo, Ru or Hf, on a native oxide, or for any precursor on a layer. These are calculated steps on ideal slabs, and no forecast of whether or where a film grows, even where the methods agree. A rule that we built on such steps called 22 of 50 published cases of selective deposition rightly (44%), where always saying “no selectivity” gets 25."], "members": [{"member": "BuSH [butanethiol]", "note": "BuSH + F* → C₄H₉S* + HF, up to 4.2 per nm². Its own record lists a doubt.", "r²SCAN+rVV10": 0.39, "rev-vdW-DF2": 0.38, "optB88-vdW": 0.26, "HSE06-D3(BJ)": 0.07, "ωB97M-V": 0.3}, {"member": "SiMe₃(NMe₂) [(dimethylamino)trimethylsilane]", "note": "SiMe₃(NMe₂) + F* → C₂H₆N* + SiC₃H₉F, up to 2.5 per nm². Its own record lists a doubt.", "r²SCAN+rVV10": -0.18, "rev-vdW-DF2": -0.11, "optB88-vdW": -0.19, "HSE06-D3(BJ)": -0.23, "ωB97M-V": -0.2}, {"member": "aniline", "note": "aniline → aniline*, up to 3.3 per nm².", "r²SCAN+rVV10": -1.43, "rev-vdW-DF2": -1.22, "optB88-vdW": -1.46, "HSE06-D3(BJ)": -1.5, "ωB97M-V": -1.53}], "agreement": {"margin": 0.03, "all methods": {"on_each_member's_sign": {"agree": 3, "disagree": 0}, "on_each_pair's_order": {"agree": 3, "disagree": 0}}, "rev-vdW-DF2 against r²SCAN+rVV10": {"on_each_member's_sign": {"agree": 3, "disagree": 0}, "on_each_pair's_order": {"agree": 3, "disagree": 0}, "mean_difference": 0.09, "mean_absolute_difference_as_percent_of_the_mean_size": 14.5, "mean_absolute_difference_in_changes_between_members_as_percent_of_their_mean_size": 12.1}, "optB88-vdW against r²SCAN+rVV10": {"on_each_member's_sign": {"agree": 3, "disagree": 0}, "on_each_pair's_order": {"agree": 3, "disagree": 0}, "mean_difference": -0.0567, "mean_absolute_difference_as_percent_of_the_mean_size": 8.5, "mean_absolute_difference_in_changes_between_members_as_percent_of_their_mean_size": 6.6}, "HSE06-D3(BJ) against r²SCAN+rVV10": {"on_each_member's_sign": {"agree": 3, "disagree": 0}, "on_each_pair's_order": {"agree": 3, "disagree": 0}, "mean_difference": -0.147, "mean_absolute_difference_as_percent_of_the_mean_size": 22.0, "mean_absolute_difference_in_changes_between_members_as_percent_of_their_mean_size": 14.8}, "ωB97M-V against r²SCAN+rVV10": {"on_each_member's_sign": {"agree": 3, "disagree": 0}, "on_each_pair's_order": {"agree": 3, "disagree": 0}, "mean_difference": -0.07, "mean_absolute_difference_as_percent_of_the_mean_size": 10.5, "mean_absolute_difference_in_changes_between_members_as_percent_of_their_mean_size": 4.4}}}]}